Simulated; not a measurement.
{"formula": "V12Ga3Sb", "space_group": "Pmmm", "property": "relaxed structure and formation energy", "method": {"name": "r²SCAN", "program": "dft", "known_error": "On magnetic metals in our tests, it missed measured formation enthalpies by 0.08 eV per atom and volumes by 2% on average. Its competing phases and elements may have used any of our builds. Put on one zero, their energies agreed within 0.13 meV per atom in nine of ten, but about one magnetic run in fifty ended in another state."}, "notes": ["A learned potential took the relaxation's first steps, and DFT finished it. No distortion of lower symmetry was looked for, except any that an order of spins or orbitals brings, so the crystal may be unstable against one.", "The values with spin–orbit coupling rest on a further run, with no atom moved and the spins started along c. All the others leave it out.", "The hull is built from a list of measured and predicted phases of these elements, in the same method. Most of those were relaxed by a learned potential and then loosely by DFT, which in a few left the potential's cell as it was.", "In our tests the cohesive energies of 22 transition metals missed by 0.4 eV per atom on average, and a compound carries its elements' errors in proportion.", "The states at the Fermi level are averaged over about 0.1 eV.", "A label such as V1 counts that element's sites, in the structure's order.", "The formation energy is relative to bcc V, α-Ga and rhombohedral Sb.", "Our list of phases has no other structure of this formula, so none was compared.", "r²SCAN can give a metal moments that are too large, or that the real one lacks, and can choose the wrong order."], "caution": "Some of these results are doubtful; see the notes after them.", "values": {"formation_energy_eV_per_atom": -0.236, "energy_above_hull_meV_per_atom": 41, "cohesive_energy_eV_per_atom": 4.43, "band_gap_eV": 0.0, "states_at_fermi_level_per_eV_per_atom": 0.97, "unenhanced_sommerfeld_coefficient_mJ_per_K2_per_mol_of_atoms": 2.29, "density_g_per_cm3": 6.98, "volume_Å3_per_atom": 14.01, "magnetic_order": "antiferromagnetic", "kind_of_order_is_decided_in_this_method": true, "net_moment_μB_per_formula_unit": 0.0, "formation_energy_with_spin_orbit_eV_per_atom": -0.236, "band_gap_with_spin_orbit_eV": 0.0, "states_at_fermi_level_with_spin_orbit_per_eV_per_atom": 0.97, "dimensions_of_bonding": 3, "is_polar": false, "nearest_neighbours_Å": {"V–V": 2.28, "V–Ga": 2.64, "V–Sb": 2.73}, "neighbours": {"V1 and V3": "10 V (2 at 2.34 to 2.45 and 8 at 2.88 to 2.95 Å) and 4 Ga at 2.67 to 2.72 Å", "V2": "10 V (2 at 2.28 to 2.53 and 8 at 2.98 to 3.03 Å), 2 Ga at 2.67 Å and 2 Sb at 2.73 Å", "V4": "10 V (1 at 2.34, 1 at 2.62 and 8 at 2.94 to 2.98 Å), 2 Ga at 2.66 Å and 2 Sb at 2.74 Å", "V5": "10 V (2 at 2.38 to 2.45 and 8 at 2.88 to 3.03 Å), 3 Ga (1 at 2.64 and 2 at 2.68 Å) and 1 Sb at 2.77 Å", "Ga1 and Ga2": "12 V at 2.64 to 2.72 Å [icosahedron]", "Sb": "12 V (4 at 2.73, 4 at 2.74 and 4 at 2.77 Å) [icosahedron]"}, "lowest_mixture_of_other_formulas": [{"formula": "V3Ga", "space_group": "Fm-3m", "share_of_atoms": 0.75, "formation_energy_eV_per_atom": -0.278, "structure_is_from": "our own calculations"}, {"formula": "V3Sb", "space_group": "Pm-3n", "share_of_atoms": 0.25, "formation_energy_eV_per_atom": -0.278, "structure_is_from": "the Materials Project"}], "energy_above_that_mixture_meV_per_atom": 41}, "structure": {"cell": {"a": 4.808, "b": 4.836, "c": 9.642}, "sites": [["V", "2i", 0.2545, 0, 0], ["V", "2j", 0.237, 0, 0.5], ["V", "2r", 0, 0.5, 0.1212], ["V", "2r", 0, 0.5, 0.3639], ["V", "4v", 0.5, 0.2464, 0.2427], ["Ga", "1f", 0.5, 0.5, 0], ["Ga", "2q", 0, 0, 0.2495], ["Sb", "1h", 0.5, 0.5, 0.5]], "relaxed_in": "r²SCAN", "before_relaxation": {"source": "a calculated one from the Alexandria database", "space_group": "Pmmm", "cell": {"a": 4.846, "b": 4.847, "c": 9.562}, "sites": [["V", "2i", 0.2609, 0, 0], ["V", "2j", 0.2401, 0, 0.5], ["V", "2r", 0, 0.5, 0.1196], ["V", "2r", 0, 0.5, 0.3661], ["V", "4v", 0.5, 0.2405, 0.2426], ["Ga", "1f", 0.5, 0.5, 0], ["Ga", "2q", 0, 0, 0.2497], ["Sb", "1h", 0.5, 0.5, 0.5]]}}, "notes_on_the_results": {"notes": ["In its magnetic order, a distortion shifts atoms by up to 0.03 Å, which is averaged out in the structure that is given."]}, "run_times": {"relaxation_and_ground_state": ["The learned potential PET-OMat, first guess at the structure, which DFT may not use (16 atoms): 8 s on 4 vCPUs (Intel Xeon).", "r²SCAN single point, 3 runs (16 atoms): from 20 s (196 k-points, light settings) to 30 s (48 k-points, spin-polarised) on 4 vCPUs, summing to 71 s.", "r²SCAN single point, 55 runs (spin-polarised): from 11 s (16 atoms, 192 k-points, light settings) to 1.7 min (32 atoms, 216 k-points) on 16 vCPUs, summing to 31 min.", "r²SCAN relaxation, 4 runs (spin-polarised): from 35 s (16 atoms, 180 k-points, 5 steps) to 1.9 min (32 atoms, 90 k-points, 7 steps) on 16 vCPUs (AMD EPYC), summing to 5.0 min.", "r²SCAN single point (16 atoms, 196 k-points, spin-polarised, light settings): 4.7 min on 16 vCPUs (AMD EPYC).", "r²SCAN single point with band energies (32 atoms, 216 k-points, bands at 120 k-points, spin-polarised): 3.2 min on 16 vCPUs (AMD EPYC).", "r²SCAN single point with density of states (32 atoms, 54 k-points, 432-point k-mesh for the density of states, spin-polarised): 1.9 min on 16 vCPUs (AMD EPYC).", "r²SCAN+SOC single point with density of states (32 atoms, 54 k-points, 432-point k-mesh for the density of states): 5.4 min on 16 vCPUs (AMD EPYC).", "Together these used 14 vCPU-hours."]}}